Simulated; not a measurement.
{"formula": "NbV2Ga", "space_group": "P4/mmm", "property": "magnetic ground state among collinear orders", "method": {"name": "r²SCAN", "program": "dft", "known_error": "On metals of V to Ni other than oxides and halides in our tests, it told rightly whether a magnet has a net moment or is an antiferromagnet in 82 of 96, made strong magnets' net moments 14% too large on average, and gave moments to 13 of 22 that have no magnetic order. Its competing phases and elements may have used any of our builds. Put on one zero, their energies agreed within 0.13 meV per atom in nine of ten, but about one magnetic run in fifty ended in another state."}, "notes": ["The moments are spins alone, and a site's is that within a sphere whose radius is about 0.4 of its atom's shortest bond.", "Plain r²SCAN's moments in the antiferromagnetic metals that we tested were about right where the measured ones are large, but 1 to 2 μB too high where those are about 2 μB or less. Plain r²SCAN also gives moments, small or large, to many metals that have no magnetic order.", "r²SCAN's large moments on V made several metals' volumes over 5% too large in our tests."], "caution": "Some of these results are doubtful; see the notes after them.", "values": {"magnetic_order": "antiferromagnetic", "kind_of_order_is_decided_in_this_method": true, "net_moment_μB_per_formula_unit": 0.0, "site_moments_μB": {"V": [1.64, -1.64]}, "list_of_orders": [{"order": "the ground state's order (spins opposed in all of the V–V pairs at 2.94 Å, all at 2.96 Å and all at 3.22 Å)", "energy_meV_per_magnetic_atom": -112}, {"order": "spins opposed in all of the V–V pairs at 2.94 Å, all at 2.96 Å and none at 3.22 Å", "energy_meV_per_magnetic_atom": -80}, {"order": "no moments", "energy_meV_per_magnetic_atom": 0}, {"order": "spins opposed in none of the V–V pairs at 2.94 Å, all at 2.96 Å and none at 3.22 Å (0.6 μB on V)", "energy_meV_per_magnetic_atom": 1.9}]}, "structure": {"cell": {"a": 3.22, "c": 5.905}, "sites": [["Nb", "1a", 0, 0, 0], ["V", "2h", 0.5, 0.5, 0.2507], ["Ga", "1b", 0, 0, 0.5]], "relaxed_in": "r²SCAN", "starting_structure": "a calculated one from the Alexandria database"}, "ground_state": {"method": "r²SCAN", "program": "dft", "energy_above_hull_meV_per_atom": 85}, "notes_on_the_results": {"notes": ["By their coarse meshes of k-points, the list's energies can be several meV off.", "Spins are opposed in all of the V–V pairs at 2.94 Å and in all at 2.96 Å. The spins form alternating (112) layers, 1.8 Å apart.", "This is the lowest state found from 20 collinear starts. The list's distances and energies, per V, are from rougher runs with fewer k-points, on one structure close to the final one. With the two compared states relaxed and with the full k-points, this state lies 83 meV per V below the state without moments."]}}